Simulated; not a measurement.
{"formula": "CsCr5Se8", "space_group": "C2/m", "property": "orbital make-up of the electronic states", "method": {"name": "r²SCAN, with Löwdin's projections of the states", "program": "our DFT code", "known_error": "In our tests on 61 crystals, our DFT code and VASP agreed within 0.05 eV on a centre and 1 point on a share nine times in ten, but another choice of orbitals often changes a share by 10 to 60% of itself, and typically moves a centre by 0.1 eV, or by 0.3 for an early metal's d and 0.7 for a metal's p."}, "notes": ["Our DFT code projects the states on free atoms' orbitals, made orthogonal by Löwdin's method, and our own script averages over energy, so counts and shares are approximate.", "A shell's centre is the mean energy of the middle 80% of its filled states, over all its element's atoms, and its marks are the means around their 10% and 90% points. Its count includes its share of the bonds, so a formally empty shell has one too.", "Energies are from the valence-band top, and states are counted down to −17 eV. A shell may have gaps between its marks, so its centre is a mean and needn't be a level. Weight in a distant band can pull a mark far out, and the centre too.", "The shares of the highest filled and the lowest empty state are means over any states that are degenerate with them. Those within 0.3 eV can differ, since a flatter band nearby can outweigh that state.", "The rest of the states lies in shells that aren't named, such as most elements' outer s, or in no orbital, as between the atoms. Most metals' empty p shells aren't projected on, so their neighbours' counts and shares take in part of that weight.", "The empty d shell of Cs isn't projected on, so the other atoms' shares take in part of that weight.", "These states are calculated without spin–orbit coupling, which would split Cs 5p and Se 4p.", "The remaining notes are on the crystal's structure and ground state.", "r²SCAN can choose the wrong magnetic order, or give one to a crystal that really has none."], "caution": "The crystal's structure or ground state is in some doubt; see the notes after the results.", "values": {"filled_shells": {"Cs 5p": {"electrons_per_atom": 6.0, "centre_eV": -8.81, "lower_mark_eV": -9.5, "upper_mark_eV": -8.4}, "Cr 3d": {"electrons_per_atom": 4.7, "centre_eV": -2.3, "lower_mark_eV": -4.7, "upper_mark_eV": -1.0}, "Se 4p": {"electrons_per_atom": 4.7, "centre_eV": -2.95, "lower_mark_eV": -4.9, "upper_mark_eV": -1.0}}, "shares_within_0.3_eV_of_the_valence_band_top_percent": {"Se 4p": 79, "Cr 3d": 18, "the rest": 3}, "shares_within_0.3_eV_of_the_conduction_band_bottom_percent": {"Cr 3d": 60, "Se 4p": 32, "the rest": 8}, "shares_of_the_highest_filled_state_percent": {"Se 4p": 84, "Cr 3d": 13, "the rest": 2}, "shares_of_the_lowest_empty_state_percent": {"Cr 3d": 66, "Se 4p": 26, "the rest": 8}, "other_spins_edge_below_the_valence_band_top_eV": 0.26, "other_spins_edge_above_the_conduction_band_bottom_eV": 0.79, "top_and_bottom_have_opposite_spins": false}, "structure": {"cell": {"a": 19.04, "b": 3.693, "c": 9.236, "beta": 104.82}, "sites": [["Cs", "2a", 0, 0, 0], ["Cr", "2d", 0, 0.5, 0.5], ["Cr", "4i", 0.1596, 0, 0.4812], ["Cr", "4i", 0.2049, 0, 0.8342], ["Se", "4i", 0.0758, 0, 0.6515], ["Se", "4i", 0.2608, 0, 0.3422], ["Se", "4i", 0.3279, 0, 0.0123], ["Se", "4i", 0.4122, 0, 0.6656]], "relaxed_in": "r²SCAN", "starting_structure": "a calculated one from the Materials Project"}, "ground_state": {"method": "r²SCAN", "program": "our DFT code", "energy_above_hull_meV_per_atom": 0, "magnetic_order": "ferromagnetic", "kind_of_order_is_decided_in_this_method": false}, "notes_on_the_results": {"notes": ["The highest energy at which Cs 5p holds most of the states is −8.07 eV, and the next band begins 2.15 eV above that.", "The remaining notes are on the crystal's structure and ground state.", "The magnetic order is undecided, since the lowest states are too close to rank with confidence.", "The gap depends on the order: in r²SCAN and on the same k-points, another state, with opposed spins and no net moment, has a gap that is 0.42 eV wider.", "Without a U, the gap in r²SCAN of a compound with moments on an open d shell can be several times too narrow."]}, "run_times": {"this_property": ["Our DFT code, r²SCAN single point with density of states (14 atoms, 256 k-points, 1,575-point k-mesh for the density of states, spin-polarised): 3.3 min on 16 vCPUs (AMD EPYC)."]}}